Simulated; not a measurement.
{"material": "amorphous Ta₀.₈Si₀.₂O₁.₄₆N₀.₆₃ on Si", "family": "amorphous insulators on silicon, germanium and other cubic channels", "design": {"channel": "Si", "host": "Ta", "guest": "Si", "share": 0.2, "nitrogen": 0.3}, "what": "one cell of amorphous Ta₀.₈Si₀.₂O₁.₄₆N₀.₆₃", "formula": "Ta28N22O51Si7", "method": "Quenched from the melt with the learned potential PET-MAD, which also gave the vibrations, and relaxed with its cell in r²SCAN (our DFT code). The gap with vibrations is from one snapshot, so its difference from the gap at rest is noisy. A gap is at Γ. It passes over one filled level for every 20 anions, and up to as many empty ones that are spread over fewer than ten atoms. The optical permittivity is from r²SCAN in VASP.", "check_against_measurements": {"summary": "This method failed its check, against internal photoemission from one group on 12 channels and photoemission from seven groups on silicon. Between channels, a change in the insulator's conduction edge over the channel's valence edge was 0.68 eV off (root mean square), where 0.5 was allowed and predicting no change gives 0.70. A change of insulator was 0.69 eV off for electrons, against 0.64, and 0.87 for holes, against 0.92. Without silica, both were about twice as far off as predicting no change. Against internal photoemission, the conduction edges of insulators other than silica lay 0.5 eV too low on silicon, on average, and 0.5 eV too high on germanium. Barriers for holes were 0.7 eV too high on average, and Al₂O₃'s and HfO₂'s on silicon 0.9 to 2.3 eV too high. Nine of the alloy channels weren't compared, SiGe among them. The channel's gap, which the barrier for electrons subtracts, is unchecked, as are the density, the permittivity and the bonds.", "properties": {}}, "caveats": ["By our own rule, a cell is partly crystallised if its cations' strongest Bragg peak is over half a perfect crystal's. Glassy ones have 0.15 to 0.4 of it, and some lie between.", "The hybrid's gaps of these glasses can miss those of real films by about 2 eV either way. Silica's is 9.9 eV against a measured 8.9 (Afanas'ev and Stesmans, 2000)."], "quench_ps": 14.1, "partly_crystallised": false, "density_g_cm3": 6.522, "optical_permittivity_zz": 4.355, "gap_ev": {"r2scan": 3.125, "hse06": 4.008, "dielectric_dependent_pbe0": 4.6, "dielectric_dependent_pbe0_with_vibrations": 4.386}, "cations": {"Si": {"anions_around": 4.0, "median_bond_angstrom": 1.66}, "Ta": {"anions_around": 5.286, "median_bond_angstrom": 1.957}}, "largest_force_left_ev_angstrom": 0.045, "structure_from_learned_potential": {"lattice_angstrom": [[11.828, 0.0, 0.0], [0.0, 11.828, 0.0], [0.0, 0.0, 11.828]], "sites_fractional": [["Ta", 0.2568, 0.131, 0.4788], ["Si", 0.6633, 0.9035, 0.2919], ["Ta", 0.2259, 0.3612, 0.6594], ["N", 0.2843, 0.8254, 0.6423], ["Ta", 0.8973, 0.9906, 0.6176], ["O", 0.4186, 0.6347, 0.2094], ["Ta", 0.6495, 0.5467, 0.8848], ["O", 0.8915, 0.0814, 0.477], ["N", 0.4588, 0.3534, 0.301], ["O", 0.576, 0.3972, 0.5223], ["O", 0.3539, 0.0025, 0.9938], ["Ta", 0.5633, 0.7693, 0.5034], ["O", 0.1427, 0.7007, 0.5448], ["O", 0.6543, 0.4976, 0.7271], ["O", 0.3987, 0.0573, 0.5017], ["O", 0.3206, 0.0062, 0.2112], ["O", 0.8271, 0.6682, 0.3767], ["O", 0.5395, 0.9561, 0.272], ["Si", 0.7282, 0.3034, 0.0242], ["Ta", 0.3053, 0.6942, 0.31], ["Si", 0.1342, 0.1045, 0.7001], ["Ta", 0.8173, 0.1382, 0.354], ["O", 0.7761, 0.0924, 0.6609], ["N", 0.2167, 0.0185, 0.6129], ["Ta", 0.9558, 0.1167, 0.1182], ["N", 0.5144, 0.8421, 0.6412], ["N", 0.6164, 0.9717, 0.0377], ["Ta", 0.31, 0.3712, 0.3883], ["Ta", 0.779, 0.187, 0.79], ["O", 0.3189, 0.538, 0.388], ["N", 0.9342, 0.1808, 0.2641], ["O", 0.8366, 0.2303, 0.0636], ["N", 0.4109, 0.2524, 0.9734], ["O", 0.0681, 0.9999, 0.1757], ["O", 0.7447, 0.4368, 0.9787], ["O", 0.9509, 0.8078, 0.8367], ["O", 0.6621, 0.6512, 0.5302], ["Ta", 0.0711, 0.2983, 0.8992], ["O", 0.4398, 0.7296, 0.4168], ["Ta", 0.5861, 0.7955, 0.9848], ["Ta", 0.4799, 0.9929, 0.1269], ["O", 0.0057, 0.8865, 0.534], ["N", 0.2242, 0.5106, 0.5949], ["O", 0.3424, 0.6462, 0.003], ["N", 0.8174, 0.6117, 0.8812], ["Ta", 0.4818, 0.3029, 0.1345], ["Ta", 0.1313, 0.5528, 0.4559], ["O", 0.2487, 0.7906, 0.1762], ["N", 0.6285, 0.7123, 0.8166], ["O", 0.8352, 0.5771, 0.145], ["O", 0.7722, 0.0477, 0.8742], ["Ta", 0.1644, 0.8705, 0.5259], ["O", 0.333, 0.2995, 0.5268], ["O", 0.7511, 0.0105, 0.2873], ["O", 0.7769, 0.4495, 0.547], ["N", 0.6333, 0.3238, 0.132], ["O", 0.9764, 0.5445, 0.4892], ["O", 0.4764, 0.1493, 0.1656], ["N", 0.4508, 0.815, 0.8773], ["N", 0.5803, 0.6314, 0.0331], ["O", 0.0594, 0.1887, 0.022], ["Ta", 0.2574, 0.6631, 0.6736], ["O", 0.7002, 0.2891, 0.6847], ["O", 0.2036, 0.3779, 0.9513], ["Ta", 0.3839, 0.9644, 0.6398], ["Ta", 0.8022, 0.7571, 0.793], ["Ta", 0.8277, 0.5973, 0.5264], ["N", 0.6926, 0.7898, 0.2115], ["O", 0.149, 0.4027, 0.3946], ["N", 0.3448, 0.3557, 0.7599], ["O", 0.6796, 0.2457, 0.9087], ["O", 0.5041, 0.4777, 0.8872], ["O", 0.8003, 0.8719, 0.6811], ["Si", 0.4462, 0.593, 0.0822], ["Ta", 0.0789, 0.7435, 0.9056], ["Ta", 0.9039, 0.5462, 0.9996], ["O", 0.1504, 0.6364, 0.3202], ["O", 0.8552, 0.9982, 0.0714], ["N", 0.4135, 0.0595, 0.7623], ["O", 0.1557, 0.2116, 0.5974], ["O", 0.6451, 0.5257, 0.3119], ["N", 0.4586, 0.827, 0.0946], ["N", 0.1891, 0.1563, 0.8244], ["O", 0.4144, 0.4559, 0.0822], ["O", 0.7095, 0.2626, 0.3693], ["N", 0.0058, 0.0497, 0.7093], ["Ta", 0.6041, 0.3822, 0.3659], ["Si", 0.7516, 0.9756, 0.9855], ["Si", 0.6708, 0.406, 0.6286], ["Ta", 0.7396, 0.6447, 0.2478], ["N", 0.0271, 0.6441, 0.0152], ["O", 0.1784, 0.8542, 0.9648], ["O", 0.9198, 0.2439, 0.8239], ["O", 0.6591, 0.8693, 0.4276], ["N", 0.2396, 0.8331, 0.3848], ["O", 0.4175, 0.6483, 0.7143], ["Ta", 0.363, 0.394, 0.9126], ["Si", 0.5004, 0.7508, 0.757], ["N", 0.1718, 0.6618, 0.8036], ["O", 0.2643, 0.2222, 0.3399], ["Ta", 0.3339, 0.8086, 0.9953], ["O", 0.9787, 0.4089, 0.9676], ["Ta", 0.1958, 0.9332, 0.2502], ["Ta", 0.3384, 0.1231, 0.8871], ["O", 0.0969, 0.3671, 0.7517], ["O", 0.8557, 0.6625, 0.6621], ["O", 0.7509, 0.8399, 0.9434], ["O", 0.1647, 0.0269, 0.3988]]}, "structure_after_r2scan": {"lattice_angstrom": [[11.521, 0.153, -0.195], [0.153, 11.983, -0.108], [-0.195, -0.108, 11.786]], "sites_fractional": [["Ta", 0.2406, 0.1322, 0.4847], ["Si", 0.6802, 0.8984, 0.2949], ["Ta", 0.2124, 0.3686, 0.6568], ["N", 0.2697, 0.8275, 0.6459], ["Ta", 0.8755, 0.9913, 0.6131], ["O", 0.4263, 0.6326, 0.2168], ["Ta", 0.6614, 0.5397, 0.8733], ["O", 0.887, 0.0948, 0.4866], ["N", 0.4536, 0.3455, 0.2996], ["O", 0.5763, 0.3757, 0.5281], ["O", 0.3483, 0.0024, 0.005], ["Ta", 0.5608, 0.7732, 0.5114], ["O", 0.1364, 0.7028, 0.5348], ["O", 0.6676, 0.4737, 0.7264], ["O", 0.3848, 0.0572, 0.5162], ["O", 0.3401, 0.9979, 0.2388], ["O", 0.7766, 0.6639, 0.3692], ["O", 0.5709, 0.9852, 0.2768], ["Si", 0.7372, 0.3027, 0.0093], ["Ta", 0.3027, 0.6913, 0.3108], ["Si", 0.1142, 0.1122, 0.7021], ["Ta", 0.8224, 0.1282, 0.3478], ["O", 0.7433, 0.0763, 0.6576], ["N", 0.196, 0.0211, 0.6185], ["Ta", 0.9712, 0.1239, 0.1156], ["N", 0.5079, 0.8444, 0.6522], ["N", 0.6248, 0.9793, 0.0429], ["Ta", 0.3008, 0.3625, 0.3825], ["Ta", 0.8024, 0.1753, 0.7791], ["O", 0.3126, 0.5334, 0.3868], ["N", 0.9444, 0.1723, 0.2662], ["O", 0.849, 0.2325, 0.058], ["N", 0.4109, 0.2562, 0.9615], ["O", 0.0862, 0.0055, 0.1652], ["O", 0.7515, 0.4378, 0.9809], ["O", 0.9526, 0.8089, 0.8341], ["O", 0.6454, 0.6489, 0.5493], ["Ta", 0.0763, 0.3056, 0.909], ["O", 0.436, 0.727, 0.4237], ["Ta", 0.6023, 0.7984, 0.0149], ["Ta", 0.4891, 0.0024, 0.1366], ["O", 0.9889, 0.8887, 0.5365], ["N", 0.2097, 0.5125, 0.588], ["O", 0.3522, 0.6537, 0.0077], ["N", 0.8286, 0.6095, 0.882], ["Ta", 0.4784, 0.3024, 0.1252], ["Ta", 0.1249, 0.5553, 0.4409], ["O", 0.2548, 0.7929, 0.1771], ["N", 0.6349, 0.6992, 0.8157], ["O", 0.8395, 0.5859, 0.1524], ["O", 0.7799, 0.049, 0.8741], ["Ta", 0.152, 0.8713, 0.5238], ["O", 0.3184, 0.2991, 0.5256], ["O", 0.7903, 0.9807, 0.2988], ["O", 0.771, 0.4509, 0.5238], ["N", 0.6319, 0.3046, 0.1075], ["O", 0.9646, 0.555, 0.4644], ["O", 0.4481, 0.1547, 0.1575], ["N", 0.4631, 0.8141, 0.8919], ["N", 0.5962, 0.6293, 0.0616], ["O", 0.0848, 0.2043, 0.0376], ["Ta", 0.2508, 0.662, 0.669], ["O", 0.7566, 0.2847, 0.6623], ["O", 0.2132, 0.3986, 0.9505], ["Ta", 0.3719, 0.9634, 0.65], ["Ta", 0.8036, 0.7511, 0.7868], ["Ta", 0.8145, 0.5999, 0.5123], ["N", 0.6873, 0.793, 0.1962], ["O", 0.1376, 0.4062, 0.3774], ["N", 0.3438, 0.3684, 0.7501], ["O", 0.6995, 0.2529, 0.8832], ["O", 0.5067, 0.4955, 0.8883], ["O", 0.7902, 0.8646, 0.6772], ["Si", 0.453, 0.5919, 0.0881], ["Ta", 0.0828, 0.7387, 0.9042], ["Ta", 0.9155, 0.5539, 0.0108], ["O", 0.1451, 0.6397, 0.3081], ["O", 0.8689, 0.0042, 0.0701], ["N", 0.402, 0.0531, 0.7772], ["O", 0.1396, 0.2161, 0.6015], ["O", 0.6412, 0.504, 0.2987], ["N", 0.4675, 0.8384, 0.1116], ["N", 0.1771, 0.159, 0.8282], ["O", 0.4214, 0.4582, 0.0809], ["O", 0.7057, 0.2487, 0.3537], ["N", 0.9724, 0.0734, 0.7111], ["Ta", 0.6027, 0.3721, 0.3687], ["Si", 0.7597, 0.9783, 0.9846], ["Si", 0.689, 0.3924, 0.6179], ["Ta", 0.7052, 0.6345, 0.2177], ["N", 0.0412, 0.6485, 0.023], ["O", 0.183, 0.8508, 0.9569], ["O", 0.9359, 0.2486, 0.8402], ["O", 0.6602, 0.8595, 0.4269], ["N", 0.2353, 0.8299, 0.3869], ["O", 0.4128, 0.6551, 0.7197], ["Ta", 0.3676, 0.4015, 0.9038], ["Si", 0.5023, 0.7516, 0.7662], ["N", 0.1691, 0.6521, 0.799], ["O", 0.2504, 0.2145, 0.3423], ["Ta", 0.3427, 0.8153, 0.0022], ["O", 0.9884, 0.4148, 0.9899], ["Ta", 0.2051, 0.9336, 0.2542], ["Ta", 0.3286, 0.1218, 0.899], ["O", 0.093, 0.3768, 0.7595], ["O", 0.8534, 0.6576, 0.6555], ["O", 0.7549, 0.8435, 0.943], ["O", 0.1544, 0.0218, 0.4025]]}, "run_times": ["r²SCAN and HSE06 on the channel's crystal in our DFT code (8 atoms): 26 s on 16 vCPUs (Intel Xeon).", "melt, quench and vibrations of the glass with PET-MAD, 6 runs (108 atoms): 2,252 to 3,412 s each on 4 vCPUs (AMD EPYC).", "r²SCAN relaxation of the glass in our DFT code, 6 runs (108 atoms): 176 to 829 s each on 16 vCPUs (AMD EPYC, Intel Xeon).", "levels of the glass in our DFT code, once with HSE06 and twice with dielectric-dependent PBE0, 6 runs (108 atoms): 204 to 554 s each on 16 vCPUs (AMD EPYC, Intel Xeon).", "melt and quench of the insulator on the channel with PET-MAD, 10 runs (210 atoms): 509 to 2,098 s each on 16 vCPUs (AMD EPYC, Intel Xeon).", "r²SCAN relaxation of the stack in our DFT code, 10 runs (210 atoms): 79 to 301 s each on 16 vCPUs (AMD EPYC, Intel Xeon)."]}